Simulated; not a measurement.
{"formula": "Zr2TiPd3", "space_group": "Cmmm", "property": "relaxed structure and formation energy", "method": {"name": "r²SCAN", "program": "dft", "known_error": "On alloys and other crystals with few anions or none in our tests, it missed measured formation enthalpies by 0.05 eV per atom and volumes by 1.5% on average. Its competing phases and elements may have used any of our builds. Put on one zero, their energies agreed within 0.13 meV per atom in nine of ten, but about one magnetic run in fifty ended in another state."}, "notes": ["A learned potential took the relaxation's first steps, and DFT finished it. No distortion of lower symmetry was looked for, except any that an order of spins or orbitals brings, so the crystal may be unstable against one.", "The hull is built from a list of measured and predicted phases of these elements, in the same method. Most of those were relaxed by a learned potential and then loosely by DFT, which in a few left the potential's cell as it was.", "In our tests the cohesive energies of 22 transition metals missed by 0.4 eV per atom on average, and a compound carries its elements' errors in proportion.", "The states at the Fermi level are averaged over about 0.1 eV.", "A label such as Pd1 counts that element's sites, in the structure's order.", "The formation energy is relative to ω-Zr (lower in r²SCAN than its usual form), ω-Ti (lower in r²SCAN than its usual form) and fcc Pd (ferromagnetic in r²SCAN, unlike the real metal; the moments lower that metal by about 10 meV per Pd atom).", "Our list of phases has no other structure of this formula, so none was compared."], "caution": "Some of these results are doubtful; see the notes after them.", "structure": {"cell": {"a": 4.45, "b": 14.398, "c": 3.318}, "sites": [["Zr", "4i", 0, 0.3263, 0], ["Ti", "2a", 0, 0, 0], ["Pd", "2c", 0.5, 0, 0.5], ["Pd", "4j", 0, 0.138, 0.5]], "relaxed_in": "r²SCAN", "before_relaxation": {"source": "a calculated one from the Alexandria database", "space_group": "Cmmm", "cell": {"a": 4.47, "b": 14.077, "c": 3.428}, "sites": [["Zr", "4i", 0, 0.3303, 0], ["Ti", "2a", 0, 0, 0], ["Pd", "2c", 0.5, 0, 0.5], ["Pd", "4j", 0, 0.1427, 0.5]]}}, "values": {"formation_energy_eV_per_atom": -0.564, "energy_above_hull_meV_per_atom": 92, "cohesive_energy_eV_per_atom": 5.29, "band_gap_eV": 0.0, "states_at_fermi_level_per_eV_per_atom": 0.7, "unenhanced_sommerfeld_coefficient_mJ_per_K2_per_mol_of_atoms": 1.65, "density_g_per_cm3": 8.59, "volume_Å3_per_atom": 17.72, "magnetic_order": "ferromagnetic", "kind_of_order_is_decided_in_this_method": false, "net_moment_μB_per_formula_unit": 1.26, "dimensions_of_bonding": 3, "is_polar": false, "nearest_neighbours_Å": {"Ti–Pd": 2.59, "Zr–Pd": 2.82}, "neighbours": {"Zr": "8 Pd (4 at 2.82, 2 at 3.00 and 2 at 3.18 Å), 4 Zr (2 at 3.13 and 2 at 3.32 Å) and 2 Ti at 3.35 Å", "Ti": "8 Pd (4 at 2.59 and 4 at 2.78 Å), 2 Ti at 3.32 Å and 4 Zr at 3.35 Å", "Pd1": "4 Ti at 2.78 Å, 6 Pd (4 at 2.98 and 2 at 3.32 Å) and 4 Zr at 3.00 Å", "Pd2": "2 Ti at 2.59 Å, 6 Zr (4 at 2.82 and 2 at 3.18 Å) and 2 Pd at 2.98 Å"}, "lowest_mixture_of_other_formulas": [{"formula": "Zr7Pd10", "space_group": "Cmce", "share_of_atoms": 0.472, "formation_energy_eV_per_atom": -0.75, "structure_is_by_analogy": true}, {"formula": "ZrPd", "space_group": "Cmcm", "share_of_atoms": 0.278, "formation_energy_eV_per_atom": -0.68, "structure_is_from": "the Materials Project"}, {"formula": "Ti2Pd", "space_group": "I4/mmm", "share_of_atoms": 0.25, "formation_energy_eV_per_atom": -0.453, "structure_is_from": "the Materials Project"}], "energy_above_that_mixture_meV_per_atom": 92}, "notes_on_the_results": {"notes": ["The magnetic order is undecided, since the lowest states are too close to rank with confidence. DFT often gives a metal weak moments that the real one lacks, so this one's may not be real."]}, "run_times": {"relaxation_and_ground_state": ["The learned potential PET-MAD, first guess at the structure, which DFT may not use (6 atoms): 20 s on 4 vCPUs (AMD EPYC).", "r²SCAN single point, 13 runs: from 8 s (6 atoms, 320 k-points, light settings) to 78 s (12 atoms, 160 k-points, spin-polarised, light settings) on 4 vCPUs, summing to 6.7 min.", "r²SCAN single point, 7 runs (spin-polarised): from 6 s (6 atoms, 960 k-points) to 49 s (24 atoms, 84 k-points, light settings) on 16 vCPUs, summing to 3.5 min.", "r²SCAN relaxation, 5 runs (spin-polarised): from 17 s (6 atoms, 360 k-points, 7 steps) to 2.3 min (24 atoms, 96 k-points, 6 steps) on 16 vCPUs (Intel Xeon), summing to 7.3 min.", "r²SCAN single point (12 atoms, 160 k-points, spin-polarised, light settings): 83 s on 4 vCPUs (AMD EPYC).", "r²SCAN single point (12 atoms, 192 k-points, spin-polarised, light settings): 36 s on 16 vCPUs (Intel Xeon).", "r²SCAN single point with band energies (6 atoms, 960 k-points, bands at 358 k-points, spin-polarised): 22 s on 16 vCPUs (Intel Xeon).", "Together these used 3.7 vCPU-hours."]}}